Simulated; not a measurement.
{"formula": "Ti8Nb2Ir", "space_group": "C2/m", "property": "plasma frequency and Fermi velocity", "method": {"name": "r²SCAN", "program": "The DFT code and BoltzTraP2 26.3.1", "known_error": "In our tests on 28 metals, its plasma frequencies missed the measured ones by 13% in the median and were mostly too high, most of all in the magnets Fe and FeSn, at 1.7 and 2.6 times the measured."}, "notes": ["BoltzTraP2 interpolated the bands from 3232 irreducible k-points. The sums over the Fermi surface are at 300 K, without spin–orbit coupling. The plasma frequency is Drude's, unscreened. All electrons are taken to have one mean free path λ, which isn't calculated. Correlations that make electrons heavier are left out.", "These are the figures of the magnetic order that is given, and can change much with that order.", "The remaining notes are on the crystal's structure and ground state.", "r²SCAN can give a metal moments that are too large, or that the real one lacks, and can choose the wrong order."], "values": {"plasma_frequency_eV": 2.17, "rms_fermi_velocity_1e5_m_per_s": 1.72, "resistivity_times_mean_free_path_1e-16_ohm_m2": 19.7, "lowest_plasma_frequency_eV": 1.91, "highest_plasma_frequency_eV": 2.46, "resistivity_times_mean_free_path_along_best_axis_1e-16_ohm_m2": 15.5, "resistivity_times_mean_free_path_along_worst_axis_1e-16_ohm_m2": 25.1}, "structure": {"cell": {"a": 15.331, "b": 4.504, "c": 5.372, "beta": 90.56}, "sites": [["Ti", "4i", 0.0817, 0, 0.5825], ["Ti", "4i", 0.1698, 0, 0.0989], ["Ti", "4i", 0.356, 0, 0.1922], ["Ti", "4i", 0.4563, 0, 0.727], ["Nb", "4i", 0.2684, 0, 0.6461], ["Ir", "2a", 0, 0, 0]], "relaxed_in": "r²SCAN", "starting_structure": "a calculated one from the Alexandria database"}, "ground_state": {"method": "r²SCAN", "program": "dft", "energy_above_hull_meV_per_atom": 22, "magnetic_order": "antiferromagnetic"}, "notes_on_the_results": {"notes": ["The plasma frequency is 2.46 eV at 4° from a, 2.12 along b and 1.91 at 4° from the normal to the ab plane, with a root mean square of 2.17. On their own k-mesh, these sums have 1.03 states per eV and atom at the Fermi level.", "The resistivity times λ is 15.5 × 10⁻¹⁶ Ω m² along a, 20.7 along b and 25.1 normal to the ab plane, with a harmonic mean of 19.7."]}, "run_times": {"this_property": ["r²SCAN single point with band energies, 22 runs (22 atoms, 288 k-points, spin-polarised): from 1.7 min (bands at 215 k-points) to 3.1 min (bands at 320 k-points) on 16 vCPUs (AMD EPYC), summing to 54 min.", "BoltzTraP2, band interpolation and Boltzmann transport, 4 runs (22 atoms): from 9 s (38 bands, 69 irreducible k-points) to 23 s (42 bands, 1,139 irreducible k-points) on 4 vCPUs (AMD EPYC), summing to 57 s.", "BoltzTraP2, band interpolation and Boltzmann transport (22 atoms, 42 bands, 3,232 irreducible k-points): 43 s on 32 vCPUs (AMD EPYC).", "Together these used 15 vCPU-hours."]}}